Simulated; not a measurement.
{"formula": "CsRb2V3F12", "space_group": "P-1", "property": "band gap", "method": {"name": "HSE06, without phonons or spin–orbit coupling", "program": "dft", "known_error": "In our tests on 44 magnetic insulators of 3d metals, HSE06 missed the measured gap, mostly an edge of absorption, by 0.7 eV on average, and was usually too wide."}, "notes": ["Excitations within a partly filled d shell can absorb light far below this gap.", "Coordinates of k are in the reciprocal axes of the conventional cell.", "The remaining notes are on the crystal's structure and ground state.", "The crystal's structure is within 0.1 Å of space group C2/m.", "r²SCAN+U can choose the wrong magnetic order, or give one to a crystal that really has none.", "With a U, an order of the d orbitals can distort a crystal far more than it really does."], "caution": "The crystal's structure or ground state is in some doubt; see the notes after the results.", "values": {"band_gap_eV": 3.33, "gap_type": "direct", "valence_top_at": "zone-boundary point k = (0.5, 0, 0)", "conduction_bottom_at": "zone-boundary point k = (0.5, 0, 0)", "least_direct_gap_eV": 3.33, "sizes_of_the_largest_moments_within_atomic_spheres_μB": {"V": 1.52}}, "structure": {"cell": {"a": 7.417, "b": 7.492, "c": 7.499, "alpha": 60.11, "beta": 63.69, "gamma": 63.88}, "sites": [["Cs", "1a", 0, 0, 0], ["Rb", "2i", 0.1279, 0.6564, 0.6512], ["V", "1d", 0.5, 0, 0], ["V", "1e", 0.5, 0.5, 0], ["V", "1f", 0.5, 0, 0.5], ["F", "2i", 0.2109, 0.0588, 0.5475], ["F", "2i", 0.2116, 0.5473, 0.0566], ["F", "2i", 0.2211, 0.1212, 0.1281], ["F", "2i", 0.432, 0.1035, 0.7338], ["F", "2i", 0.432, 0.7235, 0.1023], ["F", "2i", 0.4942, 0.2929, 0.3028]], "relaxed_in": "r²SCAN+U (U = 1 eV on V)", "starting_structure": "a calculated one from the Alexandria database"}, "ground_state": {"method": "r²SCAN+U", "program": "dft", "energy_above_hull_meV_per_atom": 26, "band_gap_eV": 1.7, "magnetic_order": "ferromagnetic", "kind_of_order_is_decided_in_this_method": false}, "notes_on_the_results": {"notes": ["Both edges belong to the majority spin.", "The conduction bands are as low at Γ, to within 0.01 eV.", "The remaining notes are on the crystal's structure and ground state.", "The crystal's relaxation moved far from the starting structure.", "The crystal's relaxation began in space group R-3m with 18 atoms in the primitive cell, and didn't keep that symmetry.", "The magnetic order is undecided, since an order that lay near or below parallel spins in rougher runs has no final run on this structure."]}, "run_times": {"this_property": ["HSE06 single point with band energies (18 atoms, 3×3×3 k-mesh, bands at 7 k-points, spin-polarised): 1.9 min on 16 vCPUs (Intel Xeon)."]}}